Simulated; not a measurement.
{"formula": "Ir2CuZn", "space_group": "C2/m", "property": "optical response and colour of a metal", "method": {"name": "r²SCAN", "program": "dft", "known_error": "In our tests on 21 metals, its reflectance near 633 nm missed the measured one by 4 percentage points in the median, but by 19 to 28 in copper, TiN and AuAl₂, and in an earlier test by 38 in VN."}, "notes": ["The spectrum is that of independent particles, without local fields or spin–orbit coupling. The free electrons' damping isn't calculated, but taken as 0.1 eV. The transitions between bands are smeared by 0.1 eV, and their lifetimes, which would smooth peaks and dips, are left out.", "A reflectance is a flat surface's at normal incidence, and the colour is that of its mirror reflection in daylight. They and ε are means over polarisations. The film is free-standing and has that mean ε, and the sunlight is AM1.5G. The sphere is far smaller than the wavelength, and a value for a range is a mean over photon energy.", "r²SCAN puts the filled d bands of Cu too high, so any transitions from them begin too low, in a true metal by some tenths of an eV.", "The lowest plasmon is taken as the first energy at which ε₁ rises through zero with an ε₂ under 2, or under 5 if that zero is sharp. The strongest peak of energy loss can lie far higher. Over 8 eV ε₁ often grazes zero, so the plasmon can be many eV wide, and another zero could have counted. Its energy hasn't been tested against measurement."], "caution": "The crystal's structure or ground state is in some doubt; see the notes after the results.", "structure": {"cell": {"a": 8.576, "b": 2.723, "c": 4.7, "beta": 100.86}, "sites": [["Ir", "4i", 0.2489, 0, 0.7519], ["Cu", "2a", 0, 0, 0], ["Zn", "2d", 0, 0.5, 0.5]], "relaxed_in": "r²SCAN", "starting_structure": "a calculated one from the Alexandria database"}, "values": {"unscreened_plasma_energy_of_free_electrons_eV": 5.48, "least_unscreened_plasma_energy_over_polarisations_eV": 3.67, "polarisation_of_plasmon_and_onset": "in the direction in which the crystal conducts best", "lowest_plasmon_eV": 15.97, "interband_onset_eV": null, "reflectance_percent": {"450 nm": 60, "550 nm": 62, "633 nm": 66, "650 nm": 66}, "permittivity_at_633_nm": {"ε1": -7.9, "ε2": 33}, "interband_ε2": {"0.5 eV": 62, "0.75 eV": 44, "1 eV": 33, "1.25 eV": 30, "1.5 eV": 25, "2 eV": 30, "3 eV": 14, "5 eV": 7.2}, "plasmonic_quality_−ε1/ε2_at_633_nm": 0.24, "colour_CIELAB": {"L*": 83, "a*": 1, "b*": 2, "C*": 3}, "sunlight_absorbed_by_an_opaque_piece_percent": 35, "daylight_through_a_10_nm_film_percent": 17, "width_of_hyperbolic_range_eV": 0.0, "absorption_of_a_small_sphere_in_water_um2_per_um3": {"400 to 700 nm": 13, "700 to 1350 nm": 4.7}, "mean_interband_ε2_from_800_to_2500_nm": 37}, "ground_state": {"method": "r²SCAN", "program": "dft", "energy_above_hull_meV_per_atom": 56, "magnetic_order": "none"}, "notes_on_the_results": {"notes": ["The free electrons' plasma energy is 5.48 eV (6.3 along b, 6.1 along c and 3.7 perpendicular to the bc plane). The plasmon is given for light polarised in the direction in which the crystal conducts best. That polarisation's ε₁ first rises through zero at 1.38 eV, but with an ε₂ of 19 that is too damped to count as a plasmon. The lowest zero that is sharp, or has little loss, is the plasmon at 15.97 eV.", "Up to 8 eV, the mean ε₂ of the transitions between bands has a local peak of 37 at 1.8 eV. For light polarised in the direction in which the crystal conducts best, the ε₂ of the transitions between bands is already over 1 at 0.3 eV, the lowest energy that is looked at, so no onset is given. A clear window, in which it stays under 1 just above the plasmon, is looked for only where the plasmon lies under 5 eV.", "At 633 nm, depending on the polarisation, the reflectance runs from 65 to 67%, a contrast of 2 points.", "The absorption of a small sphere of it in water has no strong, clear peak between 0.5 and 5 eV, but rises to 68 μm² per μm³ by 5 eV. The sphere's plasmon needs ε₁ near −3.5 and a small ε₂.", "From 1.34 eV to 1.90 eV, ε₁ is negative for one polarisation and positive for another, and that is the widest of several such stretches. But to count as hyperbolic it has to be larger in size than ε₂ in both, and no such range is 0.05 eV wide. Within that stretch it comes nearest at 1.56 eV, where ε is −13 + 36i perpendicular to the bc plane and 9.6 + 23i along c.", "The remaining notes are on the crystal's structure and ground state.", "Spin–orbit coupling takes the ground state's density of states at the Fermi level from 0.86 to 0.61 per eV per atom. So large a change may come from a sharp peak, and is then unreliable."]}, "run_times": {"this_property": ["r²SCAN single point with independent-particle optics (4 atoms, 1,120 k-points, 560-point k-mesh for the optics, 63 bands, k·p interpolation between the k-points): 85 s on 4 vCPUs (AMD EPYC)."]}}